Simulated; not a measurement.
{"formula": "Na2PbCeSe4", "space_group": "P2/m", "property": "band gap", "method": {"name": "HSE06, without phonons or spin–orbit coupling, but for the values that name the coupling", "program": "dft", "known_error": "In our three tests on gaps that end in an empty f level, HSE06 without spin–orbit coupling lay 0 to 1.1 eV above the measured optical gap."}, "notes": ["The change that spin–orbit coupling makes to the gap is from HSE06 made self-consistent with it.", "Coordinates of k are in the reciprocal axes of the conventional cell.", "The remaining notes are on the crystal's structure and ground state.", "r²SCAN leaves the 4f electron of trivalent Ce at the Fermi level, which can make an insulator a metal. A partly filled 4f shell has several states in r²SCAN, and a calculation can end in one that is up to 0.1 eV per atom above the lowest.", "The ground state's two gaps alone don't show whether spin–orbit coupling has inverted the bands."], "caution": "The crystal's structure or ground state is in some doubt; see the notes after the results.", "values": {"band_gap_eV": 1.04, "gap_type": "indirect", "valence_top_at": "zone-boundary point k = (0, 0, 0.5)", "conduction_bottom_at": "zone-boundary point k = (0.5, 0.5, 0)", "least_direct_gap_eV": 1.16, "least_direct_gap_at": "zone-boundary point k = (0, 0.5, 0)", "band_gap_with_spin_orbit_eV": 0.95, "least_direct_gap_with_spin_orbit_eV": 1.04}, "structure": {"cell": {"a": 7.214, "b": 4.254, "c": 7.428, "beta": 109.41}, "sites": [["Na", "1a", 0, 0, 0], ["Na", "1f", 0, 0.5, 0.5], ["Pb", "1e", 0.5, 0.5, 0], ["Ce", "1g", 0.5, 0, 0.5], ["Se", "2m", 0.2601, 0, 0.7327], ["Se", "2n", 0.2643, 0.5, 0.2684]], "relaxed_in": "r²SCAN+rVV10", "starting_structure": "a calculated one from the Alexandria database"}, "ground_state": {"method": "r²SCAN+rVV10", "program": "dft", "energy_above_hull_meV_per_atom": 13, "band_gap_eV": 0.42, "band_gap_with_spin_orbit_eV": 0.27, "magnetic_order": "none"}, "notes_on_the_results": {"notes": ["The remaining notes are on the crystal's structure and ground state.", "Its Ce comes out tetravalent, with no moment, which is doubtful in a compound without N, O, F or Cl: in our tests Ce was trivalent in all 30 such compounds that had a gap and a measured structure, though most of their formulas ask for that. So the real crystal, if it exists, may have moments on Ce, and then a narrower gap or none, whatever the method's usual error."]}, "run_times": {"this_property": ["HSE06 single point with band energies, 2 runs (8 atoms): 2.0 min (45 k-points, bands at 10 k-points) and 3.3 min (80 k-points, bands at 7 k-points) on 16 vCPUs (Intel Xeon).", "HSE06+SOC single point with band energies (8 atoms, 45 k-points, bands at 5 k-points): 8.8 min on 16 vCPUs (Intel Xeon).", "Together these used 3.7 vCPU-hours."]}}